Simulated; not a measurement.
{"formula": "C20H20Cu5N6O14", "space_group": "P-1", "property": "orbital make-up of the electronic states", "method": {"name": "r²SCAN+rVV10, with Löwdin's projections of the states", "program": "our DFT code", "known_error": "In our tests on 61 crystals, our DFT code and VASP agreed within 0.05 eV on a centre and 1 point on a share nine times in ten, but another choice of orbitals often changes a share by 10 to 60% of itself, and typically moves a centre by 0.1 eV, or by 0.3 for an early metal's d and 0.7 for a metal's p."}, "notes": ["Our DFT code projects the states on free atoms' orbitals, made orthogonal by Löwdin's method, and our own script averages over energy, so counts and shares are approximate.", "A shell's centre is the mean energy of the middle 80% of its filled states, over all its element's atoms, and its marks are the means around their 10% and 90% points. Its count includes its share of the bonds, so a formally empty shell has one too.", "Energies are from the valence-band top, and states are counted down to −12 eV. A shell may have gaps between its marks, so its centre is a mean and needn't be a level. Weight in a distant band can pull a mark far out, and the centre too.", "The shares of the highest filled and the lowest empty state are means over any states that are degenerate with them. Those within 0.3 eV can differ, since a flatter band nearby can outweigh that state.", "The rest of the states lies in shells that aren't named, such as most elements' outer s, or in no orbital, as between the atoms. Most metals' empty p shells aren't projected on, so their neighbours' counts and shares take in part of that weight.", "The remaining notes are on the crystal's structure and ground state.", "r²SCAN binds monovalent Cu in oxides too weakly against divalent Cu and the metal, by about 0.1 eV for each Cu atom in our test against measurement. So it makes Cu₂O unstable against CuO and Cu, though the real one is stable.", "Without a U, the gap in r²SCAN+rVV10 of a compound with moments on an open d shell can be several times too narrow.", "r²SCAN+rVV10 can choose the wrong magnetic order, or give one to a crystal that really has none."], "caution": "Some of these results are doubtful; see the notes after them.", "structure": {"cell": {"a": 8.267, "b": 8.166, "c": 10.127, "alpha": 114.1, "beta": 94.03, "gamma": 94.68}, "sites": [["Cu", "1a", 0, 0, 0], ["Cu", "2i", 0.2121, 0.2581, 0.8753], ["Cu", "2i", 0.3837, 0.6535, 0.0124], ["C", "2i", 0.0093, 0.7132, 0.6637], ["C", "2i", 0.0336, 0.416, 0.284], ["C", "2i", 0.0978, 0.2607, 0.436], ["C", "2i", 0.095, 0.5398, 0.8027], ["C", "2i", 0.1888, 0.5166, 0.3282], ["C", "2i", 0.2481, 0.3664, 0.4854], ["C", "2i", 0.258, 0.6369, 0.2616], ["C", "2i", 0.2932, 0.493, 0.4314], ["C", "2i", 0.3372, 0.07, 0.1735], ["C", "2i", 0.4863, 0.1598, 0.1733], ["O", "2i", 0.0125, 0.1338, 0.8836], ["O", "2i", 0.0923, 0.3749, 0.7768], ["O", "2i", 0.1996, 0.6686, 0.8875], ["O", "2i", 0.2301, 0.5784, 0.1229], ["O", "2i", 0.3319, 0.0115, 0.6307], ["O", "2i", 0.3497, 0.7783, 0.341], ["O", "2i", 0.4268, 0.3656, 0.8708], ["N", "2i", 0.2336, 0.0811, 0.0698], ["N", "2i", 0.3146, 0.1709, 0.0081], ["N", "2i", 0.4671, 0.2207, 0.069], ["H", "2i", 0.0629, 0.1609, 0.477], ["H", "2i", 0.0724, 0.7883, 0.1051], ["H", "2i", 0.1291, 0.791, 0.6984], ["H", "2i", 0.321, 0.9222, 0.5296], ["H", "2i", 0.2992, 0.0037, 0.2409], ["H", "2i", 0.3307, 0.3477, 0.5649], ["H", "2i", 0.4111, 0.5744, 0.4677], ["H", "2i", 0.3987, 0.8202, 0.7622], ["H", "2i", 0.4447, 0.0651, 0.6478], ["H", "2i", 0.4492, 0.3354, 0.7718]], "relaxed_in": "r²SCAN+rVV10", "starting_structure": "a measured one from the Crystallography Open Database"}, "values": {"filled_shells": {"Cu 3d": {"electrons_per_atom": 9.2, "centre_eV": -2.22, "lower_mark_eV": -4.8, "upper_mark_eV": -0.8}, "C 2p": {"electrons_per_atom": 2.6, "centre_eV": -5.46, "lower_mark_eV": -10.3, "upper_mark_eV": -1.5}, "O 2p": {"electrons_per_atom": 4.9, "centre_eV": -4.21, "lower_mark_eV": -7.9, "upper_mark_eV": -1.3}, "N 2p": {"electrons_per_atom": 3.3, "centre_eV": -5.59, "lower_mark_eV": -10.8, "upper_mark_eV": -1.8}, "H 1s": {"electrons_per_atom": 0.6, "centre_eV": -6.64, "lower_mark_eV": -10.2, "upper_mark_eV": -3.8}}, "shares_within_0.3_eV_of_the_valence_band_top_percent": {"Cu 3d": 41, "O 2p": 38, "N 2p": 11, "C 2p": 3, "the rest": 7}, "shares_within_0.3_eV_of_the_conduction_band_bottom_percent": {"Cu 3d": 62, "O 2p": 23, "N 2p": 5, "C 2p": 3, "the rest": 8}, "shares_of_the_highest_filled_state_percent": {"Cu 3d": 39, "O 2p": 34, "N 2p": 17, "C 2p": 1, "the rest": 8}, "shares_of_the_lowest_empty_state_percent": {"Cu 3d": 64, "O 2p": 19, "N 2p": 5, "C 2p": 3, "the rest": 9}, "other_spins_edge_below_the_valence_band_top_eV": 0.08, "other_spins_edge_above_the_conduction_band_bottom_eV": 0.46, "top_and_bottom_have_opposite_spins": true}, "ground_state": {"method": "r²SCAN+rVV10", "program": "our DFT code", "energy_above_hull_meV_per_atom": 230, "magnetic_order": "ferrimagnetic", "kind_of_order_is_decided_in_this_method": false}, "notes_on_the_results": {"notes": ["What a shell has below the lowest energy that is counted, as in the 2s bands of N, O and F, is left out, so its count can be short. That limit may run through a band here, so the marks and centres of C 2p, N 2p and H 1s may depend on it.", "The remaining notes are on the crystal's structure and ground state.", "The magnetic order is undecided, since the lowest states are too close to rank with confidence."]}, "run_times": {"this_property": ["Our DFT code, r²SCAN+rVV10 single point with density of states (65 atoms, 36 k-points, 336-point k-mesh for the density of states, spin-polarised): 7.2 min on 16 vCPUs (AMD EPYC)."]}}